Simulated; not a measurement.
{"what": "Modifying a surface, as before an etch: added I, on bare HfN(100)", "coverage": "8 I atoms in the cell, which is 9.8 per nm², or 1 for each (1×1) cell of the unreconstructed face", "series": "The coverage changes, through 1, 2, 4, 6 and 8 in the cell.", "method": "Plane-wave PAW DFT in our DFT code, with a smooth cutoff centred on 570 eV, a shifted 4×4 mesh, a dipole correction, and Gaussian smearing of 0.2 eV, extrapolated to zero. Slabs and gases were relaxed in r²SCAN+rVV10. RPBE and rev-vdW-DF2 are single points on the r²SCAN+rVV10 structures and lattice, and of those only rev-vdW-DF2 has dispersion. The cell keeps the untreated lattice, so a modified layer can be strained. Energies have no zero-point, thermal or spin–orbit terms, and none is a barrier. Each slab's energy had a search for lower electronic states, spin-polarised ones included. Each gas is the lowest of a few shapes, in each functional's own lowest spin, which needn't be the measured ground state.", "starting_surface": "Hf₃₂N₃₂, over 81.5 Å². The slab was cut from the bulk crystal, with 4 atomic layers. The lowest 2 are held at the bulk's places.", "search": "Basin hopping with short anneals, on the learned potentials PET-MAD-XS and PET-MAD-S (1.6), which have no spin, tried 10,944 structures, with the added atoms on the surface, in its bonds and beneath it. From the lowest, 400 more were tried on another learned potential. In at least one round the lowest there didn't count, as part of its layer had come off or stood too high. The lowest structures on like materials and with other added elements were also tried here, first on a learned potential. The surface's own atoms could move, but none was added or lost. A structure didn't count if a molecule had come off, if two like added atoms had bonded, if one lay among the held atoms, or if it stood over 6 Å above the starting top. As that limit had refused lower structures here, a last search of 1,725 more, and then on the other potential, allowed 9 Å. DFT calculated 19 of them and relaxed 9, with PET-MAD-S choosing the optimiser's steps. DFT ranked them without spin, apart from the few that had a search for lower states, and then tried 14 of the others again with spin. The lowest in this cell needn't be the real surface's form, nor one that it can reach.", "known_errors": "This surface's values haven't been checked against measurements. On elemental metals, r²SCAN+rVV10 overbound 14 measured adatoms by a mean 12% of their bonds (0.41 eV), and RPBE erred by 5%. Against nine measured enthalpies of reactions among main-group gases, the bare electronic energies were off by a mean 2% (0.16 eV) in r²SCAN+rVV10, 8% in RPBE, 5% in rev-vdW-DF2 and 2% in HSE06. Against four of tungsten's fluorides, which also lack spin–orbit coupling, r²SCAN+rVV10 overbound by a mean 7% (0.9 eV). Removal energies haven't been checked against measurements, and aren't etch rates. They can jump by several eV between coverages, with how well the hole heals. Of about 1,600 whose remaining atoms another calculation also reached, a fifth were over 10% lower with the rest in its lowest known form. RPBE's removal energies can be far below the others'. In one test each on Si, TiN and HfO₂, relaxing the slabs in RPBE at its own volume raised them by 1, 5 and 19% (up to 0.65 eV), which closed under a fifth of that difference. A second search, twice as hard and from another seed, ended over 0.05 eV a cell above or below the first in 3 of 78 plain overlayers, and in 33 of 76 rebuilt layers. Those 33 differed by a median 3% of the mean reaction energy (0.04 eV), and four by over 10%. On the same structures and one k-point, VASP differed from our DFT code by a mean 0.7% in both 173 reaction energies (0.01 eV) and 100 removal energies (0.03 eV). Lower structures can still have been missed. A rebuilt layer's shift of levels depends on the structure that its search ended in, which all the methods share. In 76 such layers a second search moved it by a mean 22% (0.24 eV) in r²SCAN+rVV10, and by up to 2 eV, with a change of sign. It moved 78 plain overlayers' shifts by a mean 4%, and seven of those by 0.05 to 0.5 eV.", "doubts": ["Some of these results are doubtful; see the notes after them."], "lowest_structure_in_r²SCAN+rVV10": "Back bonds broken in the cell: 5. Added atoms that lie beneath a neighbour: 3. Atoms other than H, N, O, S and halogens that lie over 1.2 Å from the starting places that they best match: 1 Hf (up to 7.0 Å; 1 lifted by over 1.5 Å, and at most 4.9).", "reaction_energies_eV (negative is downhill)": [{"reaction": "1/2 I₂(g) → I(surface)", "mean_from_the_starting_surface": {"r²SCAN+rVV10": -1.94, "RPBE": -1.31, "rev-vdW-DF2": -1.64}, "methods_on_its_sign": "they agree", "mean_from_6_to_8_in_the_cell": {"r²SCAN+rVV10": -0.84, "RPBE": -0.97, "rev-vdW-DF2": -0.61}}, {"reaction": "I(g) → I(surface)", "mean_from_the_starting_surface": {"r²SCAN+rVV10": -2.99, "RPBE": -2.31, "rev-vdW-DF2": -2.76}, "methods_on_its_sign": "they agree"}, {"reaction": "HI(g) → I(surface) + 1/2 H₂(g)", "mean_from_the_starting_surface": {"r²SCAN+rVV10": -1.89, "RPBE": -1.27, "rev-vdW-DF2": -1.63}, "methods_on_its_sign": "they agree"}], "taking_off_an_atom": {"about": "The energy to take one atom of the surface into the gas, alone or with ligands from within 5 Å. PET-MAD-S ranked up to 12 unlike atoms that have enough within that reach, mostly with only their own and the nearest others, and DFT relaxed what the easiest of those left behind. That had no further search, so each value is an upper bound on its reaction's energy in this cell. A lone atom was taken from a modified site. Bonds and moves are net changes, since a like atom can drop into the hole. Only these products were tried.", "from_this_surface": [{"leaves_as": "HfI₃(g)", "its_unpaired_electrons_in_r²SCAN+rVV10": 1, "energy_eV": {"r²SCAN+rVV10": 2.34, "RPBE": 1.01, "rev-vdW-DF2": 2.34}, "methods_on_the_sign": "they agree", "bonds_cut": {"Hf–I": 3}, "net_bonds_gained_by_the_rest": {"Hf–I": 3}, "its_ligands": "It had 3 of its 3 ligands already.", "atoms_tried": 1, "largest_move_of_the_rest_Å": 1.47, "doubts": ["Some of these results are doubtful; see the notes after them."], "notes_on_the_results": {"doubts": ["It's magnetic in r²SCAN+rVV10 (1.1 μB over all atoms) but hardly or not at all in RPBE, so that may be r²SCAN's known excess of magnetism."]}}, {"leaves_as": "HfI₄(g)", "its_unpaired_electrons_in_r²SCAN+rVV10": 0, "energy_eV": {"r²SCAN+rVV10": 1.03, "RPBE": -0.87, "rev-vdW-DF2": 0.86}, "methods_on_the_sign": "they disagree, though the two with dispersion agree", "bonds_cut": {"Hf–I": 3}, "net_bonds_gained_by_the_rest": {"Hf–I": 2}, "its_ligands": "It had 4 of its 4 ligands already.", "atoms_tried": 1, "largest_move_of_the_rest_Å": 1.53, "doubts": ["Some of these results are doubtful; see the notes after them."], "notes_on_the_results": {"doubts": ["It's magnetic in r²SCAN+rVV10 (1.0 μB over all atoms) but hardly or not at all in RPBE, so that may be r²SCAN's known excess of magnetism."]}}], "from_the_starting_surface": [{"leaves_as": "Hf(g)", "its_unpaired_electrons_in_r²SCAN+rVV10": 2, "energy_eV": {"r²SCAN+rVV10": 8.68, "RPBE": 7.59, "rev-vdW-DF2": 8.72}, "methods_on_the_sign": "they agree", "bonds_cut": {"Hf–N": 5}, "atoms_tried": 1, "largest_move_of_the_rest_Å": 0.16}]}, "the_modified_layer": {"about": "All in r²SCAN+rVV10, as means over each group. For the surface's own atoms, two numbers are the values before and after the modification. Bonds are judged by distance. A back bond joins two of the starting surface's atoms, other than H and terminal groups, and counts as broken once it's 25% longer or another atom has gone into it. ICOHP (more negative for a stronger covalent bond, and not a bond energy) and the bond order ICOBI come from our DFT code's own, still provisional projection, and compare only between bonds of the same elements. Bader's charges are left out where their basins are in doubt. Löwdin's depend on the projection, and show only trends.", "added_atoms": [{"atoms": "5 I, bonded to 1 Hf", "height_over_those_Å": 1.82, "Bader_charge_e": -0.5, "Löwdin_charge_e": -0.15, "I–Hf": {"length_Å": 2.715, "range_Å": [2.69, 2.76], "ICOHP_eV": -4.56, "ICOBI": 1.08}}, {"atoms": "2 I, bonded to 2 Hf, with at least one of those over 0.6 Å above it", "height_over_those_Å": 0.45, "Bader_charge_e": -0.57, "Löwdin_charge_e": -0.11, "I–Hf": {"length_Å": 2.922, "range_Å": [2.86, 3.0], "ICOHP_eV": -2.99, "ICOBI": 0.56}}, {"atoms": "1 I, bonded to 3 Hf, with at least one of those over 0.6 Å above it", "height_over_those_Å": 1.08, "Bader_charge_e": -0.61, "Löwdin_charge_e": -0.13, "I–Hf": {"length_Å": 3.129, "ICOHP_eV": -1.93, "ICOBI": 0.38}}], "lowest_and_highest_added_atom_over_the_starting_top_Å": [2.68, 6.13], "mean_distance_to_the_nearest_like_added_atom_Å": {"I": 3.83}, "the_surface's_atoms": [{"atoms": "6 Hf, bonded to 1 I of the added atoms", "rise_Å": 0.19, "Bader_charge_e": [2.04, 2.3], "change_of_Löwdin_charge_e": 0.15, "back_bonds_an_atom": {"before": 5.0, "kept": 5.0}, "kept_back_bonds": {"to": "N", "length_Å": [2.238, 2.254], "ICOHP_eV": [-4.08, -4.0], "ICOBI": [0.585, 0.568]}}, {"atoms": "1 lifted Hf, bonded to 6 I of the added atoms", "rise_Å": 4.95, "Bader_charge_e": [2.04, 2.03], "change_of_Löwdin_charge_e": -0.23, "back_bonds_an_atom": {"before": 5.0, "kept": 0.0, "broken": 5.0}}], "broken_back_bonds_in_the_cell": 5, "the_cell's_net_and_summed_absolute_moments_μB": {"after": [1.24, 1.1], "note": "1.1 of that last sum lies on the held atoms at the slab's back, and not in the modified layer."}}, "levels_eV": {"work_function_before_and_after": {"r²SCAN+rVV10": [2.45, 5.3], "RPBE": [2.22, 5.1], "rev-vdW-DF2": [2.84, 5.37]}, "its_change": {"r²SCAN+rVV10": 2.85, "RPBE": 2.88, "rev-vdW-DF2": 2.53}}, "other_structures": {"others_that_r²SCAN+rVV10_relaxed_to_within_0.01_to_0.2_eV_a_cell": 0, "some_with_other_sites_or_bonds (which needn't be the next lowest)": [{"r²SCAN+rVV10_energy_above_this_one_eV_a_cell": 1.14, "added_atoms": "4 I bonded to 1 Hf; 3 I bonded to 2 Hf, with at least one of those over 0.6 Å above it; 1 I bonded to 3 Hf, with at least one of those over 0.6 Å above it. Broken bonds of the surface's own: 5."}, {"r²SCAN+rVV10_energy_above_this_one_eV_a_cell": 1.35, "added_atoms": "3 I bonded to 2 Hf; 2 I bonded to 1 Hf; 2 I bonded to 2 Hf, with at least one of those over 0.6 Å above it; 1 I bonded to 1 Hf, with at least one of those over 0.6 Å above it. Broken bonds of the surface's own: 5."}, {"r²SCAN+rVV10_energy_above_this_one_eV_a_cell": 2.38, "added_atoms": "4 I bonded to 1 Hf; 4 I bonded to 2 Hf. Broken bonds of the surface's own: 0."}]}, "structure": {"about": "Relaxed in r²SCAN+rVV10, in Cartesian Å, and without its 32 deepest atoms.", "cell": [[9.03, 0.0, 0.0], [0.0, 9.03, 0.0], [0.0, 0.0, 26.0]], "added": ["I 4.15 7.13 14.97", "I 3.07 2.12 14.83", "I 0.15 8.27 14.80", "I 4.76 0.29 11.70", "I 1.96 6.63 11.68", "I 7.32 6.50 11.65", "I 4.50 3.97 11.62", "I 0.87 1.41 11.52"], "others": ["Hf 2.52 8.80 13.63", "Hf 6.79 6.76 8.96", "Hf 4.64 4.38 8.92", "Hf 2.24 2.26 8.87", "Hf 4.61 0.09 8.85", "Hf 2.26 6.78 8.84", "Hf 8.94 0.11 8.83", "Hf 8.93 4.44 8.74", "N 2.23 4.49 8.73", "N 4.53 6.76 8.73", "N 2.29 9.02 8.71", "N 6.79 8.90 8.68", "N 0.01 6.79 8.68", "N 6.78 4.64 8.64", "N 4.37 2.23 8.63", "N 0.10 2.30 8.61", "N 0.01 0.01 6.65", "N 9.03 4.52 6.64", "N 2.27 6.77 6.63", "N 4.52 9.02 6.62", "N 4.51 4.51 6.62", "N 2.25 2.26 6.62", "N 6.78 6.78 6.58", "Hf 6.77 0.04 6.53", "Hf 4.56 2.26 6.52", "Hf 4.54 6.76 6.52", "Hf 6.75 4.48 6.51", "Hf 2.27 0.01 6.51", "Hf 2.28 4.51 6.51", "Hf 8.97 2.25 6.51", "Hf 9.01 6.79 6.50", "N 6.76 2.26 6.46"]}, "notes_on_the_results": {"doubts": ["It's magnetic in r²SCAN+rVV10 (1.1 μB over all atoms) but hardly or not at all in RPBE, so that may be r²SCAN's known excess of magnetism.", "In r²SCAN+rVV10 the program warned of: density in vacuum.", "In RPBE the program warned of: density in vacuum.", "In rev-vdW-DF2 the program warned of: density in vacuum."]}, "run_times": ["r²SCAN+rVV10 relaxation of the starting surface in our DFT code, with other functionals' single points (64 atoms): 7,246 s on 16 vCPUs (Intel Xeon).", "r²SCAN+rVV10 relaxations of a gas in our DFT code, with other functionals' single points, 7 runs (1 to 5 atoms): 29 to 1,340 s each on 8 vCPUs (AMD EPYC, AMD EPYC 9755, Intel Xeon).", "relaxations with the treatment undone, on the learned potential PET-MAD-S (1.6): 16 s on 32 vCPUs (AMD EPYC 9755).", "r²SCAN+rVV10 relaxations of the surfaces that products leave behind, in our DFT code, with other functionals' single points, 2 runs (63 to 67 atoms): 1,274 to 7,106 s each on 32 vCPUs (AMD EPYC, AMD EPYC 9755).", "basin hopping on the learned potentials PET-MAD-XS and PET-MAD-S (1.6), 3 runs (72 atoms): 548 to 1,458 s each on 16 vCPUs (AMD EPYC).", "random changes to structures, with no calculation, 3 runs: 6 to 7 s each on 4 vCPUs (AMD EPYC 9755, Intel Xeon).", "relaxations with a learned potential, and not DFT, 6 runs (72 atoms): 1 to 35 s each on one shared H100.", "r²SCAN+rVV10 relaxations of a coverage's candidates in our DFT code, with other functionals' single points, 4 runs (72 atoms): 4,744 to 19,036 s each on 32 vCPUs (AMD EPYC 9755, Intel Xeon, Intel Xeon 6975P-C)."]}